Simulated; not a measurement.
{"formula": "Sc3CoPd", "space_group": "Fmmm", "property": "optical response and colour of a metal", "method": {"name": "r²SCAN", "program": "dft", "known_error": "In our tests on 21 metals, its reflectance near 633 nm missed the measured one by 4 percentage points in the median, but by 19 to 28 in copper, TiN and AuAl₂, and in an earlier test by 38 in VN."}, "notes": ["The spectrum is that of independent particles, without local fields or spin–orbit coupling. The free electrons' damping isn't calculated, but taken as 0.1 eV. The transitions between bands are smeared by 0.1 eV, and their lifetimes, which would smooth peaks and dips, are left out.", "A reflectance is a flat surface's at normal incidence, and the colour is that of its mirror reflection in daylight. They and ε are means over polarisations. The film is free-standing and has that mean ε, and the sunlight is AM1.5G. The sphere is far smaller than the wavelength, and a value for a range is a mean over photon energy.", "The lowest plasmon is taken as the first energy at which ε₁ rises through zero with an ε₂ under 2, or under 5 if that zero is sharp. The strongest peak of energy loss can lie far higher. Over 8 eV ε₁ often grazes zero, so the plasmon can be many eV wide, and another zero could have counted. Its energy hasn't been tested against measurement.", "The remaining notes are on the crystal's structure and ground state.", "r²SCAN puts the magnetic metals Cr, Fe and Co too low in energy beside many of their compounds, so one that has been made can seem unstable, most of all where that element is among its competing phases."], "values": {"unscreened_plasma_energy_of_free_electrons_eV": 1.99, "least_unscreened_plasma_energy_over_polarisations_eV": 1.71, "polarisation_of_plasmon_and_onset": "along a", "lowest_plasmon_eV": 11.95, "interband_onset_eV": null, "reflectance_percent": {"450 nm": 48, "550 nm": 49, "633 nm": 48, "650 nm": 49}, "permittivity_at_633_nm": {"ε1": 2.4, "ε2": 16}, "interband_ε2": {"0.5 eV": 73, "0.75 eV": 44, "1 eV": 34, "1.25 eV": 25, "1.5 eV": 22, "2 eV": 16, "3 eV": 14, "5 eV": 7.8}, "colour_CIELAB": {"L*": 75, "a*": 0, "b*": 0, "C*": 0}, "sunlight_absorbed_by_an_opaque_piece_percent": 46, "daylight_through_a_10_nm_film_percent": 27, "width_of_hyperbolic_range_eV": 0.0, "absorption_of_a_small_sphere_in_water_um2_per_um3": {"400 to 700 nm": 15, "700 to 1350 nm": 6.2}, "mean_interband_ε2_from_800_to_2500_nm": 36}, "structure": {"cell": {"a": 5.706, "b": 9.226, "c": 14.011}, "sites": [["Sc", "8i", 0, 0, 0.1884], ["Sc", "16m", 0, 0.1859, 0.3905], ["Co", "8f", 0.25, 0.25, 0.25], ["Pd", "8g", 0.2302, 0, 0]], "relaxed_in": "r²SCAN", "starting_structure": "a calculated one from the Alexandria database"}, "ground_state": {"method": "r²SCAN", "program": "dft", "energy_above_hull_meV_per_atom": 95, "magnetic_order": "none"}, "notes_on_the_results": {"notes": ["The free electrons' plasma energy is 1.99 eV (2.2 along a, 2.0 along b and 1.7 along c). The plasmon is given for light polarised along a, where the crystal conducts best. That polarisation's ε₁ first rises through zero at 0.24 eV, but with an ε₂ of 108 that is too damped to count as a plasmon. The lowest zero that is sharp, or has little loss, is the plasmon at 11.95 eV.", "For light polarised along a, the ε₂ of the transitions between bands is already over 1 at 0.3 eV, the lowest energy that is looked at, so no onset is given. A clear window, in which it stays under 1 just above the plasmon, is looked for only where the plasmon lies under 5 eV.", "At 633 nm, by axis, ε is −0.28 + 19i along a, 2.7 + 15i along b and 4.7 + 15i along c. Depending on the polarisation, it reflects 53% along a, 47% along b and 45% along c, a contrast of 8 points.", "The absorption of a small sphere of it in water has no strong, clear peak between 0.5 and 5 eV, but rises to 68 μm² per μm³ by 5 eV. The sphere's plasmon needs ε₁ near −3.5 and a small ε₂.", "From 2.17 eV to 3.46 eV, ε₁ is negative for one polarisation and positive for another, and that is the widest of several such stretches. But to count as hyperbolic it has to be larger in size than ε₂ in both, and no such range is 0.05 eV wide. Within that stretch it comes nearest at 3.04 eV, where ε is −1.7 + 13i along a, 1.6 + 11i along b and 1.6 + 18i along c."]}, "run_times": {"this_property": ["r²SCAN single point with independent-particle optics (10 atoms, 300 k-points, 150-point k-mesh for the optics, 174 bands, k·p interpolation between the k-points): 3.2 min on 4 vCPUs (Intel Xeon)."]}}